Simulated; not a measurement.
{"formula": "CrBr3", "space_group": "R-3", "property": "the phonon spectrum, its stability, and the vibrational entropy and zero-point energy", "method": {"name": "harmonic phonons, starting from the crystal as relaxed in r²SCAN+U+rVV10 (U = 1 eV on Cr)", "program": "dft", "settings": {"functional": "PBEsol"}, "run_in": "PBEsol", "as_run": ["The crystal was first relaxed again in that method, from 26.61 to 27.07 Å³ per atom. Its largest moment there is 2.74 μB, where r²SCAN+U+rVV10 gave 2.91. That method has no dispersion forces, so the low modes that move whole layers, chains or molecules are unsure.", "The LO–TO splitting is from Born charges and ε∞ found by perturbation theory with PBEsol."], "by_quantity": ["standard entropy: PBEsol, harmonic, at 298 K, on the crystal relaxed again in that", "heat capacity: PBEsol, harmonic, at constant volume, at 298 K, on the crystal relaxed again in that", "highest phonon at Γ without LO–TO splitting: PBEsol, harmonic, on the crystal relaxed again in that"], "in_general": "Force constants come from frozen waves, after relaxing the crystal again if the functional is another, and the LO–TO splitting from Born charges. Anharmonicity is left out, so a structure that heat keeps stable can have imaginary modes. Soft modes depend strongly on the cell, and therefore on the functional. Nine in ten simple crystals' entropies lie within 6% of measured ones (76 tests; CRC Handbook; Robie and Hemingway, 1995). The DFT code gives the forces and Born charges. Our own scripts find the force constants and frequencies at the calculated wavevectors. phonopy interpolates between them, and the scripts sum over its modes.", "caveats": ["It is sometimes given in P3, a subgroup of this structure's R-3."]}, "notes": ["Dispersion: every mode's frequency in cm⁻¹ along three lines from Γ, in the reciprocal axes of the conventional cell, up to the wave that doubles the primitive cell. A point with * is interpolated. At ζ = 0 the modes have the field of a long wave along that line."], "caution": "Some of these results are doubtful; see the notes after them.", "structure": {"cell": {"a": 6.34, "c": 18.343}, "sites": [["Cr", "6c", 0, 0, 0.1664], ["Br", "18f", -0.0184, 0.3159, 0.0883]], "relaxed_in": "r²SCAN+U+rVV10 (U = 1 eV on Cr)", "starting_structure": "a measured one from the Crystallography Open Database"}, "values": {"has_no_imaginary_phonon_by_PBEsol": true, "lowest_optical_phonon_at_Γ_(negative_if_imaginary)_by_PBEsol_in_cm⁻¹": 67, "highest_phonon_at_Γ_without_the_LO_shift_by_PBEsol_in_cm⁻¹": 302, "lowest_phonon_among_the_waves_that_double_the_cell_(negative_if_imaginary)_by_PBEsol_in_cm⁻¹": 11, "most_imaginary_phonon_(negative_or_0_if_there_is_none)_by_PBEsol_in_cm⁻¹": 0, "top_of_the_phonon_spectrum_by_PBEsol_in_cm⁻¹": 308, "mean_phonon_frequency_by_PBEsol_in_cm⁻¹": 149, "ratio_of_the_lowest_phonon_gap's_upper_edge_to_its_lower_(1_if_there_is_no_gap)_by_PBEsol": 1.08, "zero-point_energy_by_PBEsol_in_meV_per_atom": 27.6, "vibrational_entropy_at_298_K_by_PBEsol_in_J/(K·mol_of_atoms)": 38.4, "harmonic_heat_capacity_at_298_K_by_PBEsol_in_J/(K·mol_of_atoms)": 23.6}, "notes_on_the_results": {"notes": ["Harmonic phonons with PBEsol, by frozen waves at 4 distinct wavevectors, interpolated by phonopy from a superlattice that is at least 12 Å across. The crystal was first relaxed again in that method, from 26.61 to 27.07 Å³ per atom. Its largest moment there is 2.74 μB, where r²SCAN+U+rVV10 gave 2.91. That method has no dispersion forces, so the low modes that move whole layers, chains or molecules are unsure. The LO–TO splitting is from Born charges and ε∞ found by perturbation theory with PBEsol.", "Structure in PBEsol: {\"group\": \"R-3\", \"cell\": {\"a\": 6.289, \"c\": 18.962}, \"sites\": [[\"Cr\", \"6c\", 0, 0, 0.1665], [\"Br\", \"18f\", -0.0215, 0.3123, 0.0919]]} Neighbours: Cr has 6 Br at 2.48 Å [CrBr₆ octahedron, angles 86 to 93°]. Br has 2 Cr at 2.48 Å (94° apart). The shortest Cr–Cr distance is 3.63 Å.", "Stability: no mode is imaginary at the wavevectors that were calculated, and the interpolation finds none between them, though it can miss a weak instability to a uniform strain.", "At Γ the optical modes are at 67 (×2), 75, 96, 104 (×2), 114, 136 (×2), 147 (×2), 153 (×2), 177, 178, 238, 254 (×2), 276 (×2) and 302 cm⁻¹. That is without the field of a longitudinal wave, with which the highest is 307 cm⁻¹. The whole spectrum's top is 308 cm⁻¹.", "On the zone's boundary, where a wave doubles the cell, the lowest mode at each point is 11 cm⁻¹ at q = (0, 0, 3/2), 33 cm⁻¹ at q = (1/2, 0, 1/2) and 33 cm⁻¹ at q = (0, 1/2, 1). The softest has 82% of its kinetic energy on Br and 18% on Cr, and moves the atoms mostly perpendicular to c. Here q is in the reciprocal axes of the conventional cell.", "Branches, with each element's share of their kinetic energy: 16 from 0 to 162 cm⁻¹ (92% Br); 2 from 174 to 178 cm⁻¹ (100% Br); 1 from 238 to 247 cm⁻¹ (77% Cr, 23% Br); 5 from 253 to 308 cm⁻¹ (81% Cr, 19% Br). The widest gap between them spans 60 cm⁻¹. The lowest gap runs from 162 to 174 cm⁻¹, and the frequency of its upper edge is 1.08 times that of its lower edge.", "The mean frequency is 149 cm⁻¹. By element it is 233 for Cr and 120 for Br. At 298 K the root-mean-square displacement along one axis, averaged over all directions, is 0.137 Å for Cr and 0.155 Å for Br. No displacement here counts as a value, and each may be far off, since they rest on a mode that is too near zero beside the calculation's noise.", "The zero-point energy is 27.6 meV per atom, and the vibrational free energy, with it, is −38 meV per atom at 298 K, −187 at 600 K and −445 at 1000 K. At 298 K the entropy is 38.4 and the heat capacity at constant volume 23.6 J/(K·mol of atoms), which is 95% of 3R. These leave out anharmonicity, thermal expansion and the spins' part.", "Along (ζ, 0, 0), ζ = 0: 0 (×3), 67 (×2), 75, 96, 104 (×2), 114, 136 (×2), 147 (×2), 153, 154, 177, 178, 238, 254, 276 (×2), 282, 302; ζ = 3/8*: 27, 36, 60, 67, 76, 81, 86, 87, 106, 110, 116, 135, 146, 150, 157, 157, 175, 176, 241, 254, 268, 281, 288, 292; ζ = 3/4*: 23, 30, 52, 67, 70, 76, 89, 90, 107, 116, 124, 134, 146, 150, 156, 156, 175, 177, 240, 254, 264, 280, 282, 298; ζ = 9/8*: 17, 19, 29, 68, 68, 74, 94, 97, 104, 116, 132, 135, 147, 148, 154, 155, 176, 177, 239, 254, 258, 277, 277, 305; ζ = 3/2: 33, 46, 49, 70, 83, 85 (×2), 92, 101, 104, 114, 135, 146, 150, 157, 158, 174, 176, 242, 255, 265, 281, 287, 292.", "Along (ζ, ζ, 0), ζ = 0: as above; ζ = 1/6*: 20, 35, 54, 68, 69, 79, 87, 89, 109, 111, 127, 131, 145, 151, 155, 158, 176, 177, 241, 255, 267, 280, 288, 294; ζ = 1/4*: 34, 48, 63, 65, 68, 84, 86, 90, 94, 113, 125, 127, 143, 154, 156, 160, 175, 176, 244, 256, 261, 282, 285, 295; ζ = 1/3*: 46, 46, 63, 71, 72, 75, 85, 85, 95, 121, 122, 123, 142, 155, 155, 162, 174, 175, 247, 256, 257, 282, 284, 295; ζ = 1/2: 33, 46, 49, 70, 83, 85 (×2), 92, 101, 104, 114, 135, 146, 150, 157, 158, 174, 176, 242, 255, 265, 281, 287, 292.", "Along (0, 0, ζ), ζ = 0: 0 (×3), 67 (×2), 75, 96, 104 (×2), 114, 136 (×2), 147 (×2), 153 (×2), 177, 178, 238, 254 (×2), 276 (×2), 307; ζ = 3/8*: 4 (×2), 8, 67 (×2), 75, 96, 103 (×2), 114, 136 (×2), 147 (×2), 154 (×2), 177, 178, 238, 254 (×2), 276 (×2), 308; ζ = 3/4*: 8 (×2), 15, 67 (×2), 74, 97, 103 (×2), 114, 135 (×2), 147 (×2), 154 (×2), 176, 178, 238, 253 (×2), 276 (×2), 308; ζ = 9/8*: 10 (×2), 20, 68 (×2), 73, 97, 103 (×2), 113, 135 (×2), 147 (×2), 154 (×2), 176, 178, 238, 253 (×2), 276 (×2), 308; ζ = 3/2: 11 (×2), 22, 68 (×2), 73, 97, 102 (×2), 113, 135 (×2), 147 (×2), 154 (×2), 176, 178, 238, 253 (×2), 276 (×2), 308."], "on_the_method": {"caveats": ["Harmonic phonons with PBEsol, by frozen waves at 4 distinct wavevectors, interpolated by phonopy from a superlattice that is at least 12 Å across. The crystal was first relaxed again in that method, from 26.61 to 27.07 Å³ per atom. Its largest moment there is 2.74 μB, where r²SCAN+U+rVV10 gave 2.91. That method has no dispersion forces, so the low modes that move whole layers, chains or molecules are unsure."]}}, "run_times": {"this_calculation": ["PBEsol single point, 12 runs (8 atoms, spin-polarised): from 5 s (50 k-points) to 21 s (128 k-points) on 4 vCPUs (AMD EPYC), summing to 3.1 min.", "PBEsol single point, 29 runs (16 atoms, 64 k-points, spin-polarised): 9 to 57 s each on 16 vCPUs, summing to 7.0 min.", "PBEsol relaxation (8 atoms, 50 k-points, spin-polarised, 7 steps): 13 s on 4 vCPUs (AMD EPYC).", "PBEsol relaxation (8 atoms, 200 k-points, spin-polarised, 2 steps): 4 s on 16 vCPUs (AMD EPYC).", "PBEsol single point with band energies, 2 runs (8 atoms, 200 k-points, spin-polarised): 4 s (bands at 75 k-points) and 6 s (bands at 63 k-points) on 16 vCPUs (AMD EPYC).", "PBEsol single point with band energies (8 atoms, 200 k-points, bands at 30 k-points, spin-polarised): 15 s on 4 vCPUs (AMD EPYC).", "PBEsol DFPT permittivity and Born charges with their ground state (8 atoms, 100 k-points, 144-point k-mesh for the field's response in a reduced basis, 600-point k-mesh for the sum of the electric susceptibility, spin-polarised): 1.7 min on 16 vCPUs (Intel Xeon).", "phonopy, phonon spectrum and thermal properties from given force constants (8 atoms): 4 s on 4 vCPUs (Intel Xeon).", "phonopy, phonon dispersion from given force constants (8 atoms): 2 s on 4 vCPUs (Intel Xeon).", "Together these used 2.6 vCPU-hours."]}}